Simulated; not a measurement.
{"formula": "BaSn2IF5", "space_group": "Pmma", "property": "Seebeck coefficient against doping and temperature", "of": {"carriers": "electrons"}, "method": {"name": "Boltzmann equation at a constant relaxation time, on HSE06's bands with spin–orbit coupling, as our own script fitted them to its levels and r²SCAN's", "program": "The DFT code and BoltzTraP2 26.3.1", "known_error": "In our only tests with gaps over 1 eV in r²SCAN, on three oxides and TiCoSb, whose gaps reach 2.2 eV, it fell short of all 14 measured coefficients, typically by a third. Our checks add no k-points between the lines that a note describes, so a value can occasionally be off by several times what they show, above all where many bands cross near an edge, as in a supercell."}, "notes": ["Each mass is that of one parabolic band with as many electrons and the same conductivity or Seebeck coefficient.", "The values without an axis are for grains of all orientations side by side.", "While one sign of carrier conducts, the coefficient depends on how the relaxation time changes with energy, and not on its length. The second set of values has scattering in proportion to the density of states, which in doped crystals missed measurements by more, nearly always falling short, and sometimes had the wrong sign.", "Doping only moves the Fermi level in the static crystal's bands, which is crude at 10²¹ per cm³. Phonon drag and polarons are left out, and whether the crystal can be so doped or so heated isn't calculated.", "The remaining notes are on the crystal's structure and ground state.", "The gap of a halide in r²SCAN is typically 25 to 35% too narrow, by our tests.", "With spin–orbit coupling a gap in r²SCAN is usually too narrow, so it needn't be nearer the real one than the gap without."], "structure": {"cell": {"a": 9.259, "b": 4.251, "c": 9.384}, "sites": [["Ba", "2e", 0.25, 0, 0.0307], ["Sn", "4j", 0.0386, 0.5, 0.7084], ["I", "2e", 0.25, 0, 0.4233], ["F", "2f", 0.25, 0.5, 0.8372], ["F", "4i", 0.0597, 0, 0.8096], ["F", "4j", 0.0975, 0.5, 0.1159]], "relaxed_in": "r²SCAN", "starting_structure": "a calculated one from the Open Quantum Materials Database"}, "values": {"net_doping_per_cm3": [1e+18, 1e+19, 1e+20, 1e+21], "seebeck_coefficient_microvolt_per_K": {"300 K": [-414, -222, -79, -62], "600 K": [-531, -337, -180, -104], "900 K": [-634, -438, -261, -133]}, "seebeck_coefficient_with_scattering_by_density_of_states_microvolt_per_K": {"300 K": [-368, -179, -37, -6], "600 K": [-452, -257, -80, -3], "900 K": [-516, -319, -133, -22]}, "seebeck_coefficient_by_axis_microvolt_per_K": {"a": {"300 K": [-415, -224, -82, -64], "600 K": [-538, -344, -188, -108], "900 K": [-644, -448, -271, -139]}, "b": {"300 K": [-412, -221, -79, -68], "600 K": [-533, -339, -185, -109], "900 K": [-640, -444, -268, -137]}, "c": {"300 K": [-411, -219, -69, -11], "600 K": [-503, -308, -134, -28], "900 K": [-570, -373, -189, -50]}}, "conductivity_over_relaxation_time_1e18_per_ohm_m_s": {"300 K": [0.057, 0.57, 5.3, 37], "600 K": [0.053, 0.52, 4.8, 35], "900 K": [0.045, 0.44, 4.2, 32]}, "conductivity_over_relaxation_time_by_axis_1e18_per_ohm_m_s": {"a": {"300 K": [0.089, 0.89, 8.6, 67], "600 K": [0.084, 0.84, 8.0, 62], "900 K": [0.074, 0.74, 7.1, 58]}, "b": {"300 K": [0.056, 0.55, 5.1, 39], "600 K": [0.051, 0.51, 4.7, 36], "900 K": [0.044, 0.44, 4.2, 34]}, "c": {"300 K": [0.027, 0.27, 2.4, 7.1], "600 K": [0.023, 0.22, 1.9, 6.2], "900 K": [0.016, 0.15, 1.3, 5.3]}}, "fermi_level_above_the_conduction_band_bottom_eV": {"300 K": [-0.06, 0.01, 0.14, 0.33], "600 K": [-0.18, -0.05, 0.1, 0.31], "900 K": [-0.34, -0.16, 0.04, 0.29]}, "conductivity_mass_in_electron_masses": {"300 K": [0.49, 0.49, 0.53, 0.75], "600 K": [0.53, 0.54, 0.58, 0.81], "900 K": [0.63, 0.64, 0.67, 0.87]}, "seebeck_mass_in_electron_masses": {"300 K": [0.54, 0.54, 0.59, 2.1], "600 K": [0.67, 0.69, 0.87, 1.9], "900 K": [0.99, 1.0, 1.2, 1.7]}, "highest_power_factor_over_relaxation_time_1e10_W_per_m_K2_s": {"300 K": 16, "600 K": 38, "900 K": 58}, "doping_at_that_power_factor_per_cm3": {"300 K": 7e+20, "600 K": 9e+20, "900 K": 1e+21}, "seebeck_coefficient_at_that_power_factor_microvolt_per_K": {"300 K": -73, "600 K": -109, "900 K": -136}, "with_a_coefficient_of_at_least_100_microvolt_per_K": {"highest_power_factor_over_relaxation_time_1e10_W_per_m_K2_s": {"300 K": 3.4}, "doping_at_that_power_factor_per_cm3": {"300 K": 4e+19}, "seebeck_coefficient_at_that_power_factor_microvolt_per_K": {"300 K": -128}}, "gap_of_these_bands_eV": 3.21}, "ground_state": {"method": "r²SCAN", "program": "dft", "energy_above_hull_meV_per_atom": 0, "magnetic_order": "none"}, "notes_on_the_results": {"notes": ["The bands are r²SCAN's, corrected by a fit to HSE06's own levels at 38 k-points. Near the edges the fit misses a point that is left out of it by about 2 meV, on average.", "The bands have a gap of 3.21 eV, against a gap of 2.77 eV in r²SCAN with spin–orbit coupling.", "Within 0.3 eV of their bottom, the conduction bands have minima at Γ (one valley), at Γ (one valley, 0.23 eV higher), at the zone-boundary point k = (0, 0.5, 0) (one valley, 0.23 eV higher) and at a point near k = (0.31, 0.48, 0.02) (2 valleys, 0.28 eV higher). Here k is in the reciprocal axes of the conventional cell. Valleys with a barrier of under 15 meV between them count as one. Where two bands cross, the interpolation can make the crossing look like a valley.", "The sums count the calculated bands' states within 1.2 eV of the band edges, with BoltzTraP2's limit on the Fermi function's argument (fd._FD_XMAX) set to 60. For the second set, our script finds the mean squared velocity at each energy in bins of 0.005 meV, on up to eight randomly shifted k-meshes.", "BoltzTraP2 interpolated the bands from 321 k-points that symmetry leaves distinct, and misses further points near the edges by about 2 meV. The crystal's lattice planes lie up to 9.4 Å apart, so each k-point near a band edge was put on a line of 12 across the zone, at right angles to those planes. As a check, the sums were repeated with lines of half as many, and with a Fourier series that is smoother from one line to the next, each time with other random shifts. That changes the given tables of Seebeck coefficients and conductivities by 3% or less, with a coefficient's size taken as at least 86 μV/K and at most 500.", "The highest power factor is sought among the dopings of 10¹⁷ to 10²¹ per cm³ that give the coefficient the carriers' own sign, and leave the Fermi level within 0.5 eV of the gap. At 300 K its coefficient is under 100 μV/K in size, so the carriers' own conduction of heat would leave a poor thermoelectric."]}, "run_times": {"this_property": ["r²SCAN+SOC single point with band energies, 6 runs (18 atoms, 24 k-points): from 14 s (bands at 5 k-points) to 66 s (bands at 73 k-points) on 16 vCPUs (Intel Xeon), summing to 3.6 min.", "Gaussian-process model of a hybrid's correction to the bands, 3 runs: 1 s each on 4 vCPUs (AMD EPYC), summing to 3 s.", "HSE06+SOC single point with band energies, 3 runs (18 atoms, 12 k-points, light settings): from 86 s (bands at 9 k-points) to 2.1 min (bands at 12 k-points) on 32 vCPUs (Intel Xeon), summing to 5.5 min.", "r²SCAN+SOC single point with band energies, 3 runs (18 atoms, 24 k-points): from 49 s (bands at 64 k-points) to 2.9 min (bands at 63 k-points) on 16 vCPUs (Intel Xeon), summing to 5.7 min.", "BoltzTraP2, band interpolation and Boltzmann transport, 3 runs (18 atoms, 8 bands): from 7 s to 9 s (both of those: 321 irreducible k-points) on 4 vCPUs (AMD EPYC), summing to 25 s.", "BoltzTraP2, band interpolation and search for valleys (18 atoms, 8 bands, 136 irreducible k-points): 2 s on 4 vCPUs (AMD EPYC).", "Together these used 5.4 vCPU-hours."]}}